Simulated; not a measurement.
{"formula": "K2Cd(SeO4)2·2H2O", "space_group": "P-1", "property": "band gap", "method": {"name": "HSE06, without phonons or spin–orbit coupling, but for the values that name the coupling", "program": "dft", "known_error": "In our tests on crystals other than halides to which it gave 4 to 6 eV, HSE06 missed 14 measured band gaps by 0.4 eV on average, nearly always too narrow, and 28 edges of absorption by as much, either way."}, "notes": ["Coordinates of k are in the reciprocal axes of the conventional cell."], "values": {"band_gap_eV": 5.22, "gap_type": "indirect", "valence_top_at": "zone-boundary point k = (0.5, 0.5, 0.5)", "conduction_bottom_at": "Γ", "least_direct_gap_eV": 5.33, "least_direct_gap_at": "Γ", "band_gap_with_spin_orbit_eV": 5.22}, "structure": {"cell": {"a": 6.593, "b": 7.529, "c": 11.42, "alpha": 72.03, "beta": 74.6, "gamma": 69.99}, "sites": [["K", "2i", 0.1993, 0.2502, 0.0977], ["K", "2i", 0.2677, 0.7337, 0.4228], ["Cd", "2i", 0.2489, 0.0297, 0.7515], ["H", "2i", 0.1758, 0.4271, 0.7099], ["H", "2i", 0.3053, 0.6297, 0.8413], ["H", "2i", 0.3456, 0.6887, 0.6972], ["H", "2i", 0.3641, 0.3357, 0.7918], ["Se", "2i", 0.2614, 0.769, 0.0749], ["Se", "2i", 0.2621, 0.235, 0.4162], ["O", "2i", 0.043, 0.4009, 0.3721], ["O", "2i", 0.1244, 0.8757, 0.1916], ["O", "2i", 0.1221, 0.6501, 0.0463], ["O", "2i", 0.1867, 0.0918, 0.5523], ["O", "2i", 0.2357, 0.7191, 0.7716], ["O", "2i", 0.3082, 0.32, 0.7248], ["O", "2i", 0.316, 0.9432, 0.9512], ["O", "2i", 0.3758, 0.0962, 0.3142], ["O", "2i", 0.4402, 0.3365, 0.426], ["O", "2i", 0.4984, 0.6251, 0.1129]], "relaxed_in": "r²SCAN", "starting_structure": "a measured one from the Crystallography Open Database"}, "ground_state": {"method": "r²SCAN", "program": "dft", "energy_above_hull_meV_per_atom": 0, "band_gap_eV": 3.97, "magnetic_order": "none"}, "notes_on_the_results": {"notes": ["Spin–orbit coupling doesn't change the gap in r²SCAN on this structure, and so is taken not to change HSE06's."]}, "run_times": {"this_property": ["HSE06 single point with band energies (38 atoms, 18 k-points, bands at 6 k-points): 38 s on 16 vCPUs (AMD EPYC).", "r²SCAN+SOC single point with band energies (38 atoms, 18 k-points, with a search for the band edges over many further k-points): 29 s on 16 vCPUs (AMD EPYC).", "Together these used 18 vCPU-minutes.", "Of these, the runs added for a study of the band edges with spin–orbit coupling (methods run: r²SCAN+SOC) used 7.7 vCPU-minutes.", "A calculation may also rest on runs that weren't added for it."]}}